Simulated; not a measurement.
{"formula": "C12H6Li2O4", "space_group": "P2_1/c", "property": "electric field gradients and quadrupole couplings", "method": {"name": "r²SCAN+rVV10", "program": "dft", "known_error": "In our tests on 74 crystals, 83 quadrupole couplings of various elements lay typically 10% from the measured ones, and within 25% four times in five, though small ones can be far off."}, "notes": ["The gradients are for atoms at rest. Vzz is the tensor's principal value of largest size. A coupling is the size of eQVzz/h, for the isotope's tabulated quadrupole moment Q (Stone, IAEA, INDC(NDS)-0833, 2021). A site's number counts its element's sites in the structure's order.", "Our tests had no ²H. Where water or a CH₃, NH₃ or NH₄ group turns, a measured coupling is an average, and can be far smaller.", "The remaining notes are on the crystal's structure and ground state.", "The gap in r²SCAN+rVV10 is typically 20 to 30% too narrow, by our tests."], "caution": "The crystal's structure or ground state is in some doubt; see the notes after the results.", "structure": {"cell": {"a": 10.192, "b": 5.347, "c": 8.355, "beta": 100.76}, "sites": [["Li", "4e", 0.014, 0.1144, 0.147], ["H", "4e", 0.2732, 0.1774, 0.208], ["H", "4e", 0.2979, 0.6449, 0.4416], ["H", "4e", 0.497, 0.0545, 0.1673], ["C", "4e", 0.1401, 0.611, 0.1127], ["C", "4e", 0.2713, 0.5258, 0.0759], ["C", "4e", 0.3281, 0.2032, 0.6391], ["C", "4e", 0.3415, 0.6792, 0.9892], ["C", "4e", 0.4533, 0.2288, 0.1177], ["C", "4e", 0.4711, 0.6146, 0.9668], ["O", "4e", 0.0776, 0.0351, 0.6913], ["O", "4e", 0.1005, 0.6716, 0.5683]], "relaxed_in": "r²SCAN+rVV10", "starting_structure": "a measured one from the Crystallography Open Database"}, "values": {"sites": {"Li": {"Vzz_1e21_V_per_m2": 0.12, "asymmetry": 0.79, "Vzz_axis": "at 61° to its shortest bond (to O)", "isotope": "7Li", "quadrupole_coupling_size_MHz": 0.116, "highest_NQR_line_MHz": 0.064}, "H1": {"Vzz_1e21_V_per_m2": 2.89, "asymmetry": 0.06, "isotope": "2H", "quadrupole_coupling_size_MHz": 0.2, "highest_NQR_line_MHz": 0.152}, "H2": {"Vzz_1e21_V_per_m2": 2.83, "asymmetry": 0.04, "isotope": "2H", "quadrupole_coupling_size_MHz": 0.195, "highest_NQR_line_MHz": 0.148}, "H3": {"Vzz_1e21_V_per_m2": 2.85, "asymmetry": 0.06, "isotope": "2H", "quadrupole_coupling_size_MHz": 0.197, "highest_NQR_line_MHz": 0.15}, "C1": {"Vzz_1e21_V_per_m2": 4.06, "asymmetry": 0.33}, "C2": {"Vzz_1e21_V_per_m2": 2.53, "asymmetry": 0.45}, "C3": {"Vzz_1e21_V_per_m2": 3.18, "asymmetry": 0.2}, "C4": {"Vzz_1e21_V_per_m2": 3.4, "asymmetry": 0.13}, "C5": {"Vzz_1e21_V_per_m2": 3.1, "asymmetry": 0.2}, "C6": {"Vzz_1e21_V_per_m2": 2.99, "asymmetry": 0.07}, "O1": {"Vzz_1e21_V_per_m2": -13.0, "asymmetry": 0.59, "isotope": "17O", "quadrupole_coupling_size_MHz": 8.02, "highest_NQR_line_MHz": 2.27}, "O2": {"Vzz_1e21_V_per_m2": -13.6, "asymmetry": 0.58, "isotope": "17O", "quadrupole_coupling_size_MHz": 8.44, "highest_NQR_line_MHz": 2.39}}}, "ground_state": {"method": "r²SCAN+rVV10", "program": "dft", "energy_above_hull_meV_per_atom": 140, "magnetic_order": "none"}, "notes_on_the_results": {"notes": ["The remaining notes are on the crystal's structure and ground state.", "Its volume ends 5% smaller than in the measured structure from which it began."]}, "run_times": {"this_property": ["r²SCAN+rVV10 single point with electric field gradients (48 atoms, 96 k-points): 15 s on 16 vCPUs (AMD EPYC)."]}}